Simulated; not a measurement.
{"property": "how strain changes a hop's barrier", "host": "zinc-blende InP", "formula": "InP", "defect": "Zr on a site of In paired with a vacancy of In", "symbol": "Zr_In–v_In", "method": "Plane-wave PAW DFT, in a supercell of 256 sites with one k-point away from Γ, Gaussian smearing of 0.01 eV and no symmetry, at 0 K and without vibrations, dispersion or spin–orbit coupling. The starts are the lowest form and the highest saddle of the lowest path for long-range travel that a search with elastic bands had found in r²SCAN, without strain and with an older build. That path keeps the vacancy within 5.8 Å of the guest. r²SCAN relaxed the atoms to 0.005 eV/Å without strain, and to 0.01 at each strain of the series. The saddle, to twice those forces, came from a minimum-mode search that tested its curvature and order once but not its ends, and was mostly followed by relaxations across that mode and our own Newton steps along it. HSE06 and PBEsol each moved the atoms again, without strain. Each method has its own lattice and elastic constants, and its cutoff's middle is 450 eV in r²SCAN, 390 eV in HSE06 and 390 eV in PBEsol. Each relaxed cell was searched for lower electronic states. A strained one starts from the unstrained structure and magnetic order, so another form may come lower under strain. Dipoles come from the stress less the perfect supercell's, averaged over the defect's own symmetry. Charged formation energies have Kumagai and Oba's correction, with r²SCAN's static permittivity and its slope in the strain. Their dipoles take the band edge's own slope, in place of the program's estimated offset. A barrier is a plain difference of energies.", "known_error": "This kind missed its check against measurements. The main methods missed five measured migration volumes, all small, by 93% of their mean size on average. Only one was in a host with a gap, germanium, where r²SCAN has the right sign but over twice the size. No saddle's anisotropy was checked. A migration volume can depend on the supercell's size, mostly in oxides and Ge. In r²SCAN a larger supercell changed 13 of 77 migration volumes by over 10% and 0.5 Å³, with a median of 19% among those. Ten of them were among the 32 in oxides, and two among the five in Ge.", "definitions": "Strain and stress are positive in tension. The conventional cell's a lies along x and its b in the plane of x and y, and tensors are listed as xx, yy, zz, yz, xz and xy. The elastic dipole is minus the formation energy's slope in the strain, with the atoms' chemical potentials fixed. The relaxation volume is that energy's slope in the pressure, where 1 Å³ is 6.24 meV/GPa. It's the crystal's change of volume at a fixed number of sites. An atom's listed neighbours are only its nearest, and may leave out bonds that are over about a tenth longer. So these volumes and the series leave out the new site that a vacancy's atom may take elsewhere, which its formation volume and enthalpy would include. A charged defect's values depend on where its electrons go, and have the Fermi level tied to the valence band's top unless they name the conduction band. Where a strain splits either edge, dipoles and slopes take its mean. The barrier is the saddle's energy over the lowest form's, which needn't lie beside it, and leaves out the defect's formation. The migration dipole is the saddle's less the mean over the lowest form's orientations, and a positive migration volume means that pressure raises the barrier. Under biaxial strain the crystal is a film on the named plane with a free face, and under uniaxial stress a bar along the named direction with free sides, both by linear elasticity. Slopes are for the printed orientation under each equivalent plane or direction. The series takes at each sign the one that lowers the energy most, as if the defect could turn, and does so for the form and the saddle separately, so it gives the easiest copy of this hop, which needn't be enough for long-range travel. The barrier's slopes hold only while a strain splits the lowest form's orientations by less than kT.", "notes": ["This charge needn't be the stable one at a given Fermi level."], "host_crystal": {"space_group": "F-43m", "a_b_c_Å": {"r²SCAN": [5.907, 5.907, 5.907], "HSE06": [5.902, 5.902, 5.902], "PBEsol": [5.878, 5.878, 5.878]}, "volume_per_atom_Å3": {"r²SCAN": 25.76, "HSE06": 25.7, "PBEsol": 25.39}, "bulk_modulus_GPa": {"r²SCAN": 68, "HSE06": 69, "PBEsol": 67}, "elastic_constants_in_r²SCAN_GPa": {"C11": 98, "C12": 53, "C44": 46}, "band_gap_eV": {"r²SCAN": 1.03, "HSE06": 1.36, "PBEsol": 0.57}, "gap_under_pressure_meV_per_GPa": {"r²SCAN": 85.5, "HSE06": 88.5, "PBEsol": 80.2}}, "lowest_form": {"charge": -2, "net_spin_μB": 0, "structure_in_r²SCAN": {"point_group_within_0.04_Å": "m", "in_words": "One Zr has 4 P at 2.44 to 2.58 Å, and lies on a site of In, which in the perfect crystal has 4 neighbours at a mean 2.56 Å. A site of In, which in the perfect crystal has 4 neighbours at a mean 2.56 Å, is empty, with 3 P at 2.24 to 2.25 Å and 1 P at 2.56 Å from its middle. The host's other largest moves are P by 0.32 Å, P by 0.31 Å and P by 0.31 Å.", "nearest_atoms_Å": ["Zr -1.46 -1.46 0.00", "P 2.75 2.75 -1.30", "P 0.16 2.76 1.29", "P 2.76 0.16 1.29", "P -0.05 -0.05 -1.41", "P -2.95 0.01 1.47", "P 0.01 -2.95 1.47", "P -2.95 -2.95 -1.47"]}, "Bader_charges_and_volumes_in_r²SCAN": "Zr +1.85 e and 16.9 Å³; the perfect host's In +0.98 e and 21.6 Å³; the perfect host's P -0.98 e and 30.0 Å³", "elastic_dipole_eV": {"r²SCAN": [-7.4, -7.4, -7.4, 0.2, 0.2, -0.7], "HSE06": [-6.9, -6.9, -7.0, 0.2, 0.2, -0.7], "PBEsol": [-10.2, -10.2, -10.3, 0.4, 0.4, -0.5]}, "relaxation_volume_Å3": {"r²SCAN": -17.3, "HSE06": -16.1, "PBEsol": -24.5}, "relaxation_volume_with_the_Fermi_level_at_the_conduction_band_Å3": {"r²SCAN": -44.7, "HSE06": -44.5, "PBEsol": -50.2}}, "saddle": {"charge": -2, "net_spin_μB": 0, "structure_in_r²SCAN": {"point_group_within_0.04_Å": "1", "in_words": "One Zr has 4 P at 2.47 to 2.58 Å and 1 In at 3.37 Å, and lies 0.15 Å from a site of In, which in the perfect crystal has 4 neighbours at a mean 2.56 Å. One In lies between the sites, with 1 P at 2.43 Å, 2 P at 2.65 to 2.80 Å and 1 Zr at 3.37 Å. A site of In, which in the perfect crystal has 4 neighbours at a mean 2.56 Å, is empty, with 2 P at 2.27 to 2.31 Å and 2 P at 2.58 to 2.60 Å from its middle. A site of In, which in the perfect crystal has 4 neighbours at a mean 2.56 Å, is empty, with 2 P at 2.22 to 2.35 Å, 1 P at 2.55 Å and 1 P at 3.33 Å from its middle. The host's other largest moves are P by 0.78 Å, P by 0.34 Å and In by 0.32 Å.", "nearest_atoms_Å": ["Zr -1.02 -2.17 -1.24", "In 0.18 0.34 0.66", "P 3.17 2.22 -2.46", "P -2.37 2.19 3.10", "P -0.08 2.76 0.77", "P 3.10 -0.49 0.28", "P 0.35 -0.59 -2.54", "P -2.40 -0.64 0.17", "P -2.57 -3.58 -2.72", "P 0.49 -3.52 0.34", "P 0.52 -0.63 3.10", "In 2.15 -2.18 1.90"]}, "Bader_charges_and_volumes_in_r²SCAN": "Zr +1.81 e and 16.4 Å³; In +0.95 e and 22.0 Å³", "elastic_dipole_eV": {"r²SCAN": [-9.4, -3.5, -7.8, -0.6, 2.1, -0.9], "HSE06": [-9.5, -3.2, -7.8, -0.6, 2.1, -0.8], "PBEsol": [-11.0, -6.3, -9.9, -0.6, 2.1, -0.8]}, "relaxation_volume_Å3": {"r²SCAN": -16.2, "HSE06": -15.8, "PBEsol": -21.7}, "relaxation_volume_with_the_Fermi_level_at_the_conduction_band_Å3": {"r²SCAN": -43.6, "HSE06": -44.2, "PBEsol": -47.5}}, "hop": {"largest_moves_between_its_ends": "In by (2.8, 0.0, -2.8) Å", "barrier_eV": {"r²SCAN": 1.63, "HSE06": 1.67, "PBEsol": 1.45}, "migration_dipole_eV": {"r²SCAN": [-2.0, 3.9, -0.4, -0.6, 2.1, -0.9], "HSE06": [-2.5, 3.7, -0.8, -0.6, 2.1, -0.8], "PBEsol": [-0.7, 3.9, 0.3, -0.6, 2.1, -0.8]}, "migration_volume_Å3": {"r²SCAN": 1.1, "HSE06": 0.3, "PBEsol": 2.8}, "slopes_of_the_barrier": {"meV_per_%_of_biaxial_strain": {"(0 0 1)": {"r²SCAN": -23, "HSE06": -21, "PBEsol": -28}, "(0 1 0)": {"r²SCAN": 66, "HSE06": 73, "PBEsol": 47}, "(1 0 0)": {"r²SCAN": -56, "HSE06": -56, "PBEsol": -50}}, "meV_per_%_of_strain_under_uniaxial_stress": {"[1 1 0]": {"r²SCAN": -2, "HSE06": -2, "PBEsol": -6}, "[1 -1 0]": {"r²SCAN": -20, "HSE06": -19, "PBEsol": -22}, "[1 0 -1]": {"r²SCAN": 54, "HSE06": 58, "PBEsol": 44}, "[0 1 1]": {"r²SCAN": -22, "HSE06": -22, "PBEsol": -18}, "[0 1 -1]": {"r²SCAN": -34, "HSE06": -34, "PBEsol": -31}, "[1 0 1]": {"r²SCAN": 12, "HSE06": 15, "PBEsol": 2}}}, "classical_rates_with_an_assumed_prefactor_of_1e13_per_s": {"at_400_°C": {"log10_of_hops_per_s": {"r²SCAN": 0.8, "HSE06": 0.5, "PBEsol": 2.2}, "factor_at_1_GPa_of_pressure": {"r²SCAN": 0.88, "HSE06": 0.97, "PBEsol": 0.74}, "range_of_the_methods_in_decades": 1.7}}}, "agreement_of_the_methods": "Each of the defect's volumes and slopes has 3 methods. Of the 13 that aren't close to zero, they agree on every sign, and their range is a median 23% of the largest size.", "series_in_r²SCAN": {"hydrostatic_pressure": {"volume_change_%": [-1.5, 0.0, 1.5], "pressure_GPa": [1.06, 0.0, -0.99], "lowest_form": {"mean_distance_from_Zr_to_its_4_nearest_P_Å": [2.529, 2.536, 2.543], "mean_distance_from_an_empty_site_of_In_to_its_neighbours_Å": [2.267, 2.321, 2.374]}, "saddle": {"mean_distance_from_Zr_to_its_4_nearest_P_Å": [2.518, 2.524, 2.531], "mean_distance_from_an_empty_site_of_In_to_its_neighbours_less_any_that_has_left_its_site_Å": [2.497, 2.527, 2.556]}, "barrier_eV": [1.639, 1.63, 1.624]}, "biaxial_strain_on_(0 0 1)_unless_another_is_named": {"strain_%": [-2.0, -1.0, 0.0, 1.0, 2.0], "stress_GPa": [-1.98, -0.96, 0.0, 0.9, 1.75], "volume_change_per_unit_strain": 0.91, "lowest_form": {"mean_distance_from_Zr_to_its_4_nearest_P_Å": [2.529, 2.532, 2.536, 2.54, 2.544], "mean_distance_from_an_empty_site_of_In_to_its_neighbours_Å": [2.26, 2.29, 2.321, 2.354, 2.388]}, "saddle": {"plane": ["(0 1 0)", "(0 1 0)", null, "(1 0 0)", "(1 0 0)"], "mean_distance_from_Zr_to_its_4_nearest_P_Å": [2.517, 2.521, 2.524, 2.529, 2.534], "mean_distance_from_an_empty_site_of_In_to_its_neighbours_less_any_that_has_left_its_site_Å": [2.491, 2.51, 2.527, 2.548, 2.564]}, "barrier_eV": [1.503, 1.566, 1.63, 1.563, 1.48]}, "uniaxial_stress_along_[1 1 0]_unless_another_is_named": {"strain_%": [-1.0, 0.0, 1.0], "stress_GPa": [-0.94, 0.0, 0.91], "volume_change_per_unit_strain": 0.45, "lowest_form": {"direction": ["[1 1 0]", null, "[1 -1 0]"], "mean_distance_from_Zr_to_its_4_nearest_P_Å": [2.535, 2.536, 2.538], "mean_distance_from_an_empty_site_of_In_to_its_neighbours_Å": [2.307, 2.321, 2.338]}, "saddle": {"direction": ["[1 0 -1]", null, "[0 1 -1]"], "mean_distance_from_Zr_to_its_4_nearest_P_Å": [2.524, 2.524, 2.527], "mean_distance_from_an_empty_site_of_In_to_its_neighbours_less_any_that_has_left_its_site_Å": [2.514, 2.527, 2.538]}, "barrier_eV": [1.583, 1.63, 1.601]}}, "run_times": ["r²SCAN relaxation and search for lower states of the perfect supercell, in the DFT code (256 atoms): 167 s on 32 vCPUs (AMD EPYC).", "r²SCAN relaxation and search for lower states, in the DFT code (255 atoms): 716 s on 32 vCPUs (AMD EPYC 9755).", "r²SCAN relaxations and searches for lower states under strain of the perfect supercell, in the DFT code, 8 runs (256 atoms): 262 to 556 s each on 32 vCPUs (AMD EPYC).", "r²SCAN relaxations and searches for lower states under strain, in the DFT code (255 atoms): 4,043 s on 32 vCPUs (AMD EPYC 9755).", "r²SCAN saddle search and search for lower states, in the DFT code (255 atoms): 1,648 s on 32 vCPUs (AMD EPYC 9755).", "r²SCAN saddle searches and searches for lower states under strain, in the DFT code (255 atoms): 2,253 s on 32 vCPUs (AMD EPYC).", "HSE06 relaxation and search for lower states of the perfect supercell, in the DFT code (256 atoms): 72 s on one H200.", "HSE06 relaxation and search for lower states, in the DFT code (255 atoms): 78 s on one H100.", "HSE06 saddle search and search for lower states, in the DFT code (255 atoms): 87 s on one H100.", "PBEsol relaxation and search for lower states of the perfect supercell, in the DFT code (256 atoms): 129 s on 32 vCPUs (AMD EPYC).", "PBEsol relaxation and search for lower states, in the DFT code (255 atoms): 244 s on 32 vCPUs (AMD EPYC 9755).", "PBEsol saddle search and search for lower states, in the DFT code (255 atoms): 307 s on 32 vCPUs (AMD EPYC 9755)."]}